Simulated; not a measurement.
{"material": "amorphous SiO₂/largely crystalline HfO₂ with an oxide layer of 50% Ce and 50% Te", "family": "dipole layers between amorphous silica and largely crystalline hafnia", "design": {"dopant": "Ce", "codopant": "Te", "share": 50}, "added_cations_1e14_per_cm2": {"Ce": 3.63, "Te": 3.63}, "method": "Learned potentials made this structure. NEP89 quenched the two films, and PET-MAD relaxed them, and then, with every mass set to 25 u, melted the middle of the stack at 5000 K, held it at 3200 K for 4.5 ps, cooled it to 1400 K in 9 ps and then to 100 K, and relaxed it. r²SCAN at 500 eV (PAW, Γ point, dipole correction) then relaxed it for up to 12 steps, towards 0.12 eV/Å. Atoms tagged 0 stayed where the potentials put them, and those tagged 2 moved as one body. The undoped stacks' and crystalline oxides' values were calculated beforehand in the DFT code, with the same PAW files. A threshold shift is the vacuum step of a blank, which is the same stack with a layer of HfO₂, less this stack's.", "check_against_measurements": "This method missed its check: for six elements, differences between mean shifts were 0.32 V off, where 0.25 was allowed and predicting no change gives 0.44. That supports a large change's direction, and not its size. The other quantities are unchecked. No measured shift was compared for Ce. No measured shift was compared for Te.", "limits": "There is no silicon channel, gate metal or fixed charge, and the layer was put at the interface by hand. The potentials have no explicit long-range electrostatics. PET-MAD's energies favour large dipoles more than r²SCAN's do, so it probably exaggerates differences between layers. The slab's free faces can set its gap. The melt's height is fixed by an assumed volume for each oxide, which the added thickness mostly repeats.", "note": "This is one small glass. Its step scatters from glass to glass by 0.6 to 1.2 V, depending on the layer, so only the mean of many is a prediction. A state's shares are as the DFT code divides it among the atoms, and another division would give other shares.", "zero_of_the_shifts": "The blank only adds HfO₂ to HfO₂, which should shift nothing, yet its vacuum step lies 0.26 ± 0.05 V from that of the stack with no layer, for an unknown cause. So the zero of these shifts is unsure by about that much, and those from the blank were mostly more negative than the measured ones.", "threshold_shift_of_all_cells_V": {"mean": -0.607, "standard_error": 0.07, "cells": 121, "mean_from_the_stack_with_no_layer": -0.352}, "r2SCAN": {"vacuum_step_hafnia_less_silica_eV": -0.998, "slab_gap_eV": 1.12, "highest_filled_state_shares": {"Si": 0.03, "O": 0.75, "Hf": 0.0, "Ce": 0.01, "Te": 0.2}, "lowest_empty_state_shares": {"Si": 0.0, "O": 0.03, "Hf": 0.0, "Ce": 0.96, "Te": 0.0}, "threshold_shift_V": -0.919, "largest_force_left_eV_per_angstrom": 0.086, "dopants": {"Ce": {"effective_coordination_number": 5.05, "oxygen_bond_angstrom": 2.248, "share_of_its_oxygens_on_Si": 0.05, "share_of_its_oxygens_on_Hf": 0.95}, "Te": {"effective_coordination_number": 3.28, "oxygen_bond_angstrom": 1.928, "share_of_its_oxygens_on_Si": 0.43, "share_of_its_oxygens_on_Hf": 0.57}}, "Si_O_Si_bridges": 44, "oxygens_on_one_Si": 8, "O_O_bonds": 0}, "structure_from_the_learned_potentials": {"cell_angstrom": [10.5, 10.5, 29.0], "elements": "Si Si O O Si O Si O O O O O Si O O O Si O O O O Si O O Si O O O O O Si O O O O O O Si O O Si O O O Si O O O O O O Si O Si O O O Si O Si Si O Si Si Si Si Si O Si O Si O O O O Hf O Hf O O Hf O O Hf Hf Hf O Hf Hf O Hf O O O O O O O O Hf Hf O O O Hf Hf O Hf O O O O O Hf O O Hf Hf O O O Hf O O O O O Hf O O O Hf Hf O O O O Hf Hf Hf O O O O O O O O Ce Te O O O O O Te Ce Te O O Te Ce O O Ce O O O", "tags": "111011001010100101001111001110011000111011100111001000000111101000000110222122221111121121111222212122212212221121122211112111211122212211212121111111111111111111111111", "positions_angstrom": [[0.395, 0.178, 10.908], [9.478, 6.687, 11.244], [9.463, 7.566, 9.844], [8.092, 8.083, 7.504], [7.151, 5.535, 9.825], [7.942, 0.846, 14.46], [3.524, 4.917, 7.529], [3.116, 3.634, 6.585], [10.449, 0.92, 9.488], [4.098, 6.416, 5.037], [2.327, 3.909, 11.27], [0.769, 2.7, 5.608], [2.556, 8.633, 11.615], [2.774, 8.664, 6.007], [2.64, 6.227, 7.17], [7.113, 1.646, 9.808], [5.498, 5.743, 5.67], [8.096, 5.834, 11.111], [1.29, 6.825, 5.082], [4.812, 10.078, 5.601], [5.778, 8.341, 11.637], [3.397, 3.207, 10.26], [1.444, 9.411, 10.708], [2.98, 1.624, 9.971], [6.309, 0.128, 5.796], [5.06, 5.32, 7.176], [1.436, 7.903, 15.757], [5.989, 0.156, 12.782], [3.486, 4.323, 9.053], [6.863, 2.955, 7.239], [2.055, 2.389, 6.564], [4.952, 1.888, 8.492], [3.594, 9.734, 12.249], [10.346, 6.828, 7.423], [1.585, 2.335, 8.123], [8.13, 5.674, 8.517], [3.774, 7.3, 17.446], [6.41, 2.722, 10.888], [5.0, 10.411, 10.234], [6.619, 6.899, 5.614], [0.714, 4.185, 11.351], [0.04, 3.479, 10.029], [5.104, 5.85, 12.296], [3.594, 10.123, 8.036], [2.75, 7.057, 5.776], [1.907, 8.027, 13.009], [3.444, 7.499, 10.848], [6.956, 2.481, 12.414], [6.418, 1.572, 5.036], [9.166, 7.465, 5.182], [6.81, 4.012, 10.043], [3.431, 10.082, 6.43], [10.021, 4.987, 5.671], [7.791, 7.989, 5.896], [2.642, 0.963, 6.066], [6.151, 4.342, 5.062], [6.517, 0.387, 7.381], [5.145, 9.813, 11.731], [9.611, 10.364, 11.839], [0.121, 2.417, 8.814], [4.071, 0.705, 9.171], [9.66, 3.036, 7.592], [5.001, 6.977, 11.182], [9.029, 7.041, 8.343], [10.364, 6.546, 5.812], [6.956, 3.012, 5.606], [6.589, 1.735, 8.266], [8.534, 3.008, 5.209], [9.867, 3.431, 6.017], [0.327, 5.775, 11.216], [6.635, 1.378, 13.644], [7.341, 9.453, 5.343], [5.992, 7.455, 23.958], [8.385, 9.204, 21.95], [3.185, 0.454, 23.905], [8.477, 5.934, 19.603], [5.663, 2.204, 22.146], [9.802, 0.45, 22.436], [5.992, 0.455, 23.958], [3.135, 9.205, 21.948], [1.811, 6.759, 17.413], [2.416, 6.756, 19.584], [9.799, 4.13, 20.322], [3.598, 2.298, 19.652], [0.234, 2.14, 19.392], [7.136, 9.204, 23.535], [4.648, 7.807, 20.094], [9.699, 9.15, 19.015], [4.55, 7.454, 22.431], [1.066, 1.296, 11.964], [2.31, 3.51, 16.745], [1.112, 8.612, 18.469], [0.098, 5.736, 18.39], [5.663, 5.704, 22.146], [3.134, 2.205, 21.948], [0.743, 0.451, 23.961], [3.134, 5.707, 21.949], [4.088, 8.804, 15.1], [8.433, 3.955, 23.91], [4.394, 5.87, 19.156], [1.888, 5.701, 23.536], [5.992, 3.955, 23.959], [0.413, 9.203, 22.148], [3.664, 2.287, 17.643], [7.137, 5.703, 23.536], [1.888, 2.202, 23.536], [6.51, 6.362, 19.591], [7.137, 2.203, 23.536], [0.742, 3.952, 23.964], [3.183, 3.954, 23.904], [5.437, 5.429, 17.39], [0.447, 2.76, 17.34], [8.384, 2.205, 21.951], [9.032, 1.262, 16.278], [6.265, 8.367, 16.805], [3.184, 7.454, 23.907], [9.8, 7.452, 22.436], [4.551, 3.955, 22.432], [9.632, 10.217, 17.361], [5.845, 4.779, 14.962], [9.841, 0.421, 20.248], [1.103, 5.374, 20.12], [0.412, 5.702, 22.149], [4.504, 0.616, 20.346], [8.145, 4.801, 17.969], [9.975, 7.225, 20.384], [0.412, 2.202, 22.151], [5.177, 6.82, 15.865], [1.741, 3.473, 19.9], [9.23, 7.282, 12.761], [0.744, 7.452, 23.961], [1.889, 9.201, 23.535], [9.8, 3.952, 22.437], [7.464, 9.827, 19.422], [8.433, 7.454, 23.91], [8.434, 0.453, 23.908], [1.938, 0.935, 19.409], [6.359, 8.317, 18.806], [4.552, 0.456, 22.433], [9.729, 4.658, 16.7], [5.662, 9.205, 22.145], [7.033, 1.078, 17.041], [8.384, 5.706, 21.951], [8.831, 2.117, 18.534], [4.802, 2.93, 11.065], [5.822, 6.468, 9.844], [8.371, 7.678, 18.503], [0.038, 1.321, 14.754], [5.439, 10.427, 16.281], [4.267, 4.549, 13.807], [9.042, 6.027, 15.395], [4.727, 9.812, 18.182], [8.502, 3.233, 15.912], [6.735, 7.318, 14.484], [4.336, 4.153, 20.282], [7.987, 6.114, 13.833], [3.003, 9.334, 19.521], [2.254, 9.077, 14.606], [0.115, 3.665, 12.755], [1.132, 5.162, 16.168], [9.922, 1.691, 12.988], [7.305, 1.39, 19.78], [5.982, 2.756, 18.946], [3.664, 6.131, 14.68], [6.46, 3.493, 16.952], [2.856, 4.945, 18.004], [5.582, 1.796, 14.801], [3.216, 3.45, 15.042]]}, "structure_after_r2SCAN": {"cell_angstrom": [10.5, 10.5, 29.0], "elements": "Si Si O O Si O Si O O O O O Si O O O Si O O O O Si O O Si O O O O O Si O O O O O O Si O O Si O O O Si O O O O O O Si O Si O O O Si O Si Si O Si Si Si Si Si O Si O Si O O O O Hf O Hf O O Hf O O Hf Hf Hf O Hf Hf O Hf O O O O O O O O Hf Hf O O O Hf Hf O Hf O O O O O Hf O O Hf Hf O O O Hf O O O O O Hf O O O Hf Hf O O O O Hf Hf Hf O O O O O O O O Ce Te O O O O O Te Ce Te O O Te Ce O O Ce O O O", "tags": "111011001010100101001111001110011000111011100111001000000111101000000110222122221111121121111222212122212212221121122211112111211122212211212121111111111111111111111111", "positions_angstrom": [[0.322, 0.14, 10.772], [9.446, 6.67, 11.21], [9.448, 7.564, 9.834], [8.092, 8.083, 7.504], [7.117, 5.603, 9.78], [7.772, 0.997, 14.329], [3.524, 4.917, 7.529], [3.116, 3.634, 6.585], [10.347, 0.921, 9.389], [4.098, 6.416, 5.037], [2.267, 3.905, 11.241], [0.769, 2.7, 5.608], [2.509, 8.705, 11.388], [2.774, 8.664, 6.007], [2.64, 6.227, 7.17], [7.115, 1.771, 9.803], [5.498, 5.743, 5.67], [8.124, 5.718, 11.052], [1.29, 6.825, 5.082], [4.812, 10.078, 5.601], [5.724, 8.5, 11.67], [3.341, 3.207, 10.236], [1.418, 9.448, 10.443], [2.958, 1.624, 9.937], [6.309, 0.128, 5.796], [5.06, 5.32, 7.176], [1.208, 8.115, 15.452], [5.766, 0.39, 12.765], [3.458, 4.341, 9.054], [6.863, 2.955, 7.239], [2.055, 2.389, 6.564], [4.945, 1.916, 8.456], [3.473, 9.851, 12.064], [10.346, 6.828, 7.423], [1.585, 2.335, 8.123], [8.13, 5.674, 8.517], [3.555, 7.57, 17.114], [6.326, 2.849, 10.81], [5.046, 10.483, 10.166], [6.619, 6.899, 5.614], [0.66, 4.183, 11.324], [0.009, 3.479, 10.0], [5.152, 5.973, 12.106], [3.594, 10.123, 8.036], [2.75, 7.057, 5.776], [1.786, 8.126, 12.75], [3.476, 7.61, 10.672], [6.922, 2.678, 12.318], [6.418, 1.572, 5.036], [9.166, 7.465, 5.182], [6.532, 4.15, 9.92], [3.431, 10.082, 6.43], [10.021, 4.987, 5.671], [7.791, 7.989, 5.896], [2.642, 0.963, 6.066], [6.151, 4.342, 5.062], [6.517, 0.387, 7.381], [5.06, 9.957, 11.688], [9.594, 10.253, 11.732], [0.106, 2.418, 8.786], [4.063, 0.739, 9.131], [9.66, 3.036, 7.592], [5.036, 7.155, 11.059], [9.029, 7.041, 8.343], [10.364, 6.546, 5.812], [6.956, 3.012, 5.606], [6.589, 1.735, 8.266], [8.534, 3.008, 5.209], [9.867, 3.431, 6.017], [0.306, 5.78, 11.232], [6.52, 1.619, 13.526], [7.341, 9.453, 5.343], [5.715, 7.723, 23.594], [8.108, 9.472, 21.587], [2.908, 0.722, 23.542], [8.2, 6.181, 19.263], [5.386, 2.473, 21.783], [9.525, 0.719, 22.072], [5.715, 0.723, 23.594], [2.858, 9.474, 21.585], [1.622, 6.89, 17.025], [2.199, 6.879, 19.144], [9.555, 4.371, 19.966], [3.358, 2.55, 19.277], [-0.011, 2.396, 19.091], [6.859, 9.472, 23.172], [4.374, 8.036, 19.756], [9.433, 9.356, 18.754], [4.273, 7.723, 22.067], [0.982, 1.281, 11.822], [2.09, 3.663, 16.364], [0.892, 8.859, 18.216], [-0.094, 5.973, 18.024], [5.386, 5.972, 21.782], [2.857, 2.474, 21.585], [0.466, 0.719, 23.598], [2.857, 5.976, 21.585], [3.83, 9.051, 14.815], [8.156, 4.224, 23.546], [4.19, 6.095, 18.79], [1.611, 5.97, 23.172], [5.715, 4.224, 23.596], [0.136, 9.471, 21.784], [3.387, 2.375, 17.262], [6.86, 5.972, 23.172], [1.611, 2.47, 23.172], [6.256, 6.609, 19.291], [6.86, 2.472, 23.173], [0.465, 4.221, 23.6], [2.906, 4.222, 23.54], [5.336, 5.769, 17.058], [0.195, 2.933, 17.008], [8.107, 2.474, 21.588], [8.857, 1.468, 16.082], [6.007, 8.702, 16.471], [2.907, 7.723, 23.543], [9.523, 7.72, 22.072], [4.274, 4.224, 22.068], [9.395, 10.384, 17.097], [5.617, 4.955, 14.684], [9.576, 0.676, 19.911], [0.832, 5.645, 19.806], [0.135, 5.971, 21.786], [4.268, 0.897, 19.992], [7.916, 4.995, 17.682], [9.745, 7.461, 20.017], [0.135, 2.471, 21.787], [4.946, 7.105, 15.552], [1.512, 3.772, 19.446], [9.096, 7.345, 12.66], [0.467, 7.72, 23.597], [1.612, 9.469, 23.171], [9.523, 4.22, 22.073], [7.206, 10.056, 19.099], [8.156, 7.723, 23.547], [8.157, 0.721, 23.545], [1.682, 1.19, 19.104], [6.092, 8.569, 18.476], [4.275, 0.724, 22.069], [9.536, 4.827, 16.433], [5.386, 9.473, 21.782], [6.788, 1.295, 16.823], [8.107, 5.975, 21.587], [8.594, 2.351, 18.193], [4.725, 2.924, 11.068], [5.942, 6.723, 9.759], [8.095, 7.914, 18.175], [-0.108, 1.384, 14.566], [5.15, 10.73, 16.031], [4.084, 4.741, 13.517], [8.814, 6.242, 15.226], [4.502, 10.063, 17.912], [8.275, 3.443, 15.602], [6.574, 7.513, 14.28], [4.084, 4.404, 19.92], [7.783, 6.256, 13.669], [2.718, 9.566, 19.18], [2.012, 9.27, 14.286], [0.037, 3.624, 12.701], [0.907, 5.306, 15.804], [9.828, 1.692, 12.791], [7.012, 1.634, 19.431], [5.676, 2.982, 18.579], [3.469, 6.324, 14.362], [6.273, 3.757, 16.583], [2.81, 5.131, 17.461], [5.484, 2.158, 14.648], [3.019, 3.592, 14.687]]}, "run_times": ["melt and quench of 2 cells with the learned potential PET-MAD, 64 runs (168 atoms): 3,313 to 7,117 s each on 4 vCPUs (AMD EPYC).", "r²SCAN relaxation, 127 runs (168 atoms): 425 to 18,325 s each on 16 vCPUs (AMD EPYC, Intel Xeon).", "HSE06 single point, 4 runs (168 atoms): 764 to 3,109 s each on 16 vCPUs (AMD EPYC, Intel Xeon)."]}